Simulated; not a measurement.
{"formula": "Zr6ON2", "space_group": "Pnnm", "property": "surface energy and work function", "of": {"face": "(1 1 2)", "termination": "Zr, with Zr at 0.54 Å and N at 0.77 Å beneath it as cut"}, "method": {"name": "r²SCAN on a slab", "program": "dft", "known_error": "In our r²SCAN tests, work functions were 0.2 eV too low on average and up to 0.7 (37 faces of 16 crystals), and five elements' mean surface energies within 21% of measurement; compounds' are untested."}, "notes": ["The surface stress is rough: in our test on one face of a metal, it went from 0.8 to 1.9 N/m with the mesh and the thickness.", "The slab is bare and stoichiometric. A learned potential (PET-OMat) chose its cut and starting positions, from which r²SCAN relaxed it. A reconstruction may have been missed, and no other thickness was tried."], "structure": {"cell": {"a": 5.198, "b": 5.662, "c": 9.851}, "sites": [["Zr", "4g", 0.2396, 0.3345, 0], ["Zr", "8h", 0.2515, 0.8352, 0.17], ["O", "2a", 0, 0, 0], ["N", "4f", 0, 0.5, 0.1643]], "relaxed_in": "r²SCAN", "starting_structure": "a calculated one from the Alexandria database", "slab": {"atoms": 72, "thickness_A": 12.1, "surface_cell": {"a": 7.69, "b": 12.49, "gamma": 93.0}}}, "values": {"surface_energy_J_per_m2": 1.88, "work_function_eV": 3.37, "tensile_surface_stress_averaged_over_directions_N_per_m": 2.1, "outer_atoms_move_out_from_slab_middle_A": {"Zr": -0.23}}, "ground_state": {"method": "r²SCAN", "program": "dft", "energy_above_hull_meV_per_atom": 35, "magnetic_order": "none"}, "notes_on_the_results": {"notes": ["The cut breaks 39.6 Zr–Zr (3.12 to 3.35 Å), 8.3 Zr–N (2.25 to 2.31 Å) and 4.2 Zr–O (2.27 to 2.32 Å) bonds per nm², for the two new faces together."]}, "run_times": {"this_property": ["The learned potential PET-OMat, first guess at the structure, which DFT may not use (18 atoms): 13 s on 4 vCPUs (AMD EPYC).", "The learned potential PET-OMat, screening and relaxations of candidate slabs, 4 runs (at most 112 atoms): from 58 s (1 face) to 8.4 min (15 faces) on 16 vCPUs, summing to 12 min.", "r²SCAN relaxation in a fixed cell, 3 runs (cell with vacuum): from 61 s (36 atoms, 49 k-points, 5 steps) to 1.8 min (72 atoms, 25 k-points, 6 steps) on 16 vCPUs (AMD EPYC), summing to 4.5 min.", "r²SCAN relaxation in a fixed cell (36 atoms, 28 k-points, cell with vacuum, 6 steps): 5.0 min on 4 vCPUs (Intel Xeon Platinum 8124M).", "r²SCAN single point, 3 runs (cell with vacuum): from 88 s (72 atoms, 40 k-points) to 2.7 min (72 atoms, 64 k-points) on 16 vCPUs (AMD EPYC), summing to 5.8 min.", "r²SCAN single point, 5 runs: from 51 s (18 atoms, 770 k-points) to 2.8 min (36 atoms, 448 k-points) on 4 vCPUs, summing to 9.7 min.", "Together these used 7.0 vCPU-hours.", "These runs were for 4 cuts of its faces together."]}}